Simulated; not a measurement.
{"material": "Ta(110) on Ca-ended CaSnO₃(010) (orthorhombic perovskite structure)", "family": "metal films on ceramics with which they would react", "design": {"metal": "Ta(110)", "substrate": "CaSnO3(010):Ca"}, "interface": "Ta(110) on Ca-ended CaSnO₃(010) (orthorhombic perovskite structure)", "metal_structure": "bcc", "model": "A clean film on a clean face, at 0 K. It is strained to a common cell with at least six of its atoms to a layer, and never to a smaller one or a multiple of that, even where the two lattices match, so it usually meets the face at many different sites. The work of adhesion is the work to part them, or twice the metal's surface energy if that is less. The contact angle follows from it by the Young–Dupré equation.", "method": "r²SCAN+rVV10 with PAW at 450 eV, in the DFT code. The learned potential PET-MAD searched for the face's reconstruction and the film's placing, and DFT relaxed the lowest that it found, with the ceramic's lower half held and the film's outer layers rigid. There is no dipole correction. Each material's crystal and surface energy, and an insulator's band edges, were calculated once beforehand, and aren't among this design's timed runs.", "check_against_measurements": {"summary": "This method failed its check. On 45 pairs that would react, changes in the work of adhesion were 1.3 J/m² from those of liquid drops, mostly read at second hand, where 0.45 was allowed and predicting none gives 0.94. Under half of the large changes had the right sign. The drops' works were divided by 0.78, for temperature. A real drop lies on the products of its reaction, while this film lies on the unreacted crystal. The angle was not scored, and the height and any barrier are unchecked.", "properties": {}}, "warnings": ["This face's ending names its highest atoms, or an ionic crystal's highest cation, which needn't make up its whole outer plane.", "A barrier below about 1 eV may be no barrier at all, since r²SCAN's Fermi level stops near its own conduction edge, which lies up to 0.8 eV below HSE06's."], "caution": "Some of these results are doubtful; see the notes after them.", "work_of_adhesion_J_per_m2": 1.63, "work_to_part_J_per_m2": 1.63, "work_to_part_before_sides_relax_J_per_m2": 2.89, "work_to_part_by_PET_MAD_J_per_m2": 1.64, "given_back_as_sides_relax_J_per_m2": {"film": 0.92, "ceramic": 0.35}, "contact_angle_degrees": 115, "metal_surface_energy_J_per_m2": 2.86, "ceramic_surface_energy_mean_of_both_faces_J_per_m2": 1.57, "first_layer_above_highest_ceramic_atom_angstrom": 2.34, "first_layer_to_nearest_ceramic_atom": {"Ta–Ca": {"least_angstrom": 3.0, "mean_angstrom": 3.18, "film_atoms": 8, "film_atoms_near_the_least": 7, "near_means_within_angstrom": 0.35}, "Ta–O": {"least_angstrom": 2.04, "mean_angstrom": 2.88, "film_atoms": 8, "film_atoms_near_the_least": 4, "near_means_within_angstrom": 0.35}, "Ta–Sn": {"least_angstrom": 4.06, "mean_angstrom": 4.72, "film_atoms": 8, "film_atoms_near_the_least": 4, "near_means_within_angstrom": 0.35}}, "in_the_top_angstrom_of_a_cell_of_the_bare_face": "2 O and 2 Ca", "area_angstrom2": 62.3, "film_principal_strains": [0.0546, -0.0376], "angle_as_laid_between_film_shortest_in_plane_bond_and_face_shortest_repeat_degrees": 14.5, "k_mesh": [5, 3, 1], "electron_barrier_with_HSE06_edges_eV": -0.11, "ceramic_HSE06_gap_on_its_mesh_eV": 4.28, "barrier_range_over_the_middle_atoms_eV": 0.88, "barrier_definition": "The bulk's HSE06 conduction edge, lined up on the electrostatic potential at the slab's middle atoms, less the slab's r²SCAN+rVV10 Fermi level. The range is the span of those atoms' line-ups. That span is between single sites of a thin, relaxed slab, and isn't the mean's error. In 173 test designs the innermost atoms alone moved the mean by at most about 0.25 eV.", "bulk_HSE06_and_r2SCAN_edges_seconds_on_16_CPUs": 194, "crystals": ["CaSnO₃ is indexed in Pnma, with a = 5.670 Å, b = 7.870 Å, c = 5.498 Å, as DFT relaxed it. It started from the Crystallography Open Database's entry 9015404, which PET-MAD relaxed first."], "structure_relaxed_by_PET_MAD": {"cell_angstrom": [[0.0, 5.67, 0.0], [-10.995, 0.0, 0.0], [0.0, 0.0, 34.794]], "elements": ["Ca", "Ca", "Ca", "Ca", "O", "O", "O", "O", "O", "O", "O", "O", "Sn", "Sn", "Sn", "Sn", "O", "O", "O", "O", "Ca", "Ca", "Ca", "Ca", "O", "O", "O", "O", "O", "O", "O", "O", "Sn", "Sn", "Sn", "Sn", "O", "O", "O", "O", "Ca", "Ca", "Ca", "Ca", "O", "O", "O", "O", "O", "O", "O", "O", "Sn", "Sn", "Sn", "Sn", "O", "O", "O", "O", "Ca", "Ca", "Ca", "Ca", "O", "O", "O", "O", "O", "O", "O", "O", "Sn", "Sn", "Sn", "Sn", "O", "O", "O", "O", "Ta", "Ta", "Ta", "Ta", "Ta", "Ta", "Ta", "Ta", "Ta", "Ta", "Ta", "Ta", "Ta", "Ta", "Ta", "Ta", "Ta", "Ta", "Ta", "Ta", "Ta", "Ta", "Ta", "Ta", "Ta", "Ta", "Ta", "Ta", "Ta", "Ta", "Ta", "Ta"], "positions_angstrom": [[-2.724, 5.531, 19.524], [-8.126, 5.498, 19.598], [-5.603, 2.766, 19.497], [-0.038, 2.53, 19.571], [-2.405, 2.45, 19.877], [-7.875, 3.112, 19.858], [-0.364, 0.068, 19.856], [-5.821, 0.475, 19.868], [-3.801, 1.141, 17.985], [-9.338, 1.188, 18.239], [-4.308, 4.093, 18.272], [-9.902, 3.99, 18.185], [-2.754, 2.835, 17.753], [-8.284, 2.872, 17.756], [-5.463, 5.738, 17.74], [-10.94, 5.669, 17.76], [-1.668, 4.56, 17.539], [-7.168, 4.622, 17.536], [-1.026, 1.734, 17.45], [-6.544, 1.809, 17.442], [-2.713, 0.281, 15.731], [-8.181, 0.286, 15.696], [-0.046, 3.109, 15.708], [-5.538, 3.113, 15.663], [-3.264, 2.677, 15.784], [-8.774, 2.625, 15.795], [-4.992, 5.437, 15.781], [-10.442, 5.451, 15.796], [-1.099, 1.654, 14.266], [-6.605, 1.648, 14.254], [-1.641, 4.494, 14.276], [-7.144, 4.482, 14.262], [-5.509, -0.023, 13.753], [-11.009, -0.021, 13.766], [-2.727, 2.819, 13.761], [-8.239, 2.814, 13.757], [-4.436, 3.922, 13.426], [-9.938, 3.921, 13.433], [-3.806, 1.089, 13.449], [-9.303, 1.082, 13.441], [-2.827, 5.364, 11.799], [-8.324, 5.364, 11.799], [-5.42, 2.528, 11.799], [-10.917, 2.528, 11.799], [-2.176, 3.053, 11.799], [-7.674, 3.053, 11.799], [-0.573, 0.218, 11.799], [-6.07, 0.218, 11.799], [-3.844, 1.143, 10.271], [-9.342, 1.143, 10.271], [-4.403, 3.978, 10.271], [-9.901, 3.978, 10.271], [-2.749, 2.826, 9.84], [-8.247, 2.826, 9.84], [-5.498, 5.661, 9.84], [-0.001, 5.661, 9.84], [-1.65, 4.507, 9.361], [-7.147, 4.507, 9.361], [-1.101, 1.672, 9.36], [-6.598, 1.672, 9.36], [-2.634, 0.289, 7.794], [-8.132, 0.289, 7.794], [-0.117, 3.124, 7.794], [-5.614, 3.124, 7.794], [-3.335, 2.62, 7.878], [-8.832, 2.62, 7.878], [-4.914, 5.455, 7.878], [-10.412, 5.455, 7.878], [-1.174, 1.606, 6.255], [-6.672, 1.606, 6.255], [-1.578, 4.441, 6.255], [-7.075, 4.441, 6.255], [-5.401, 0.029, 5.933], [-10.898, 0.029, 5.933], [-2.848, 2.864, 5.933], [-8.346, 2.864, 5.933], [-4.482, 3.944, 5.5], [-9.98, 3.944, 5.5], [-3.767, 1.109, 5.5], [-9.265, 1.109, 5.5], [-11.096, 5.544, 21.843], [-10.895, 8.349, 22.593], [-13.735, 7.881, 21.842], [-16.483, 6.379, 21.881], [-19.327, 5.936, 22.592], [-13.791, 4.939, 22.56], [-16.397, 9.321, 22.52], [-19.12, 8.732, 21.874], [-9.611, 4.292, 24.587], [-9.616, 7.126, 24.648], [-12.385, 6.5, 24.554], [-15.165, 5.701, 24.668], [-17.842, 4.905, 24.622], [-12.378, 9.337, 24.632], [-15.065, 8.535, 24.655], [-17.834, 7.749, 24.556], [-10.991, 5.348, 26.964], [-10.991, 8.183, 26.964], [-13.739, 7.474, 26.964], [-16.488, 6.765, 26.964], [-19.237, 6.057, 26.964], [-13.739, 4.639, 26.964], [-16.488, 9.6, 26.964], [-19.237, 8.892, 26.964], [-9.616, 4.285, 29.294], [-9.616, 7.12, 29.294], [-12.365, 6.411, 29.294], [-15.114, 5.702, 29.294], [-17.863, 4.993, 29.294], [-12.365, 9.246, 29.294], [-15.114, 8.537, 29.294], [-17.863, 7.828, 29.294]]}, "structure_relaxed_by_DFT": {"cell_angstrom": [[0.0, 5.67, 0.0], [-10.995, 0.0, 0.0], [0.0, 0.0, 34.794]], "elements": ["Ca", "Ca", "Ca", "Ca", "O", "O", "O", "O", "O", "O", "O", "O", "Sn", "Sn", "Sn", "Sn", "O", "O", "O", "O", "Ca", "Ca", "Ca", "Ca", "O", "O", "O", "O", "O", "O", "O", "O", "Sn", "Sn", "Sn", "Sn", "O", "O", "O", "O", "Ca", "Ca", "Ca", "Ca", "O", "O", "O", "O", "O", "O", "O", "O", "Sn", "Sn", "Sn", "Sn", "O", "O", "O", "O", "Ca", "Ca", "Ca", "Ca", "O", "O", "O", "O", "O", "O", "O", "O", "Sn", "Sn", "Sn", "Sn", "O", "O", "O", "O", "Ta", "Ta", "Ta", "Ta", "Ta", "Ta", "Ta", "Ta", "Ta", "Ta", "Ta", "Ta", "Ta", "Ta", "Ta", "Ta", "Ta", "Ta", "Ta", "Ta", "Ta", "Ta", "Ta", "Ta", "Ta", "Ta", "Ta", "Ta", "Ta", "Ta", "Ta", "Ta"], "positions_angstrom": [[-2.719, 5.506, 19.486], [-8.126, 5.484, 19.551], [-5.601, 2.752, 19.481], [-0.032, 2.506, 19.53], [-2.404, 2.433, 19.81], [-7.877, 3.089, 19.765], [-0.367, 0.095, 19.769], [-5.831, 0.445, 19.789], [-3.774, 1.098, 17.912], [-9.305, 1.144, 18.127], [-4.327, 4.06, 18.198], [-9.944, 3.938, 18.074], [-2.753, 2.818, 17.738], [-8.277, 2.864, 17.72], [-5.465, 5.732, 17.724], [-10.943, 5.658, 17.722], [-1.664, 4.536, 17.459], [-7.163, 4.607, 17.456], [-1.037, 1.706, 17.371], [-6.546, 1.796, 17.372], [-2.701, 0.299, 15.748], [-8.168, 0.312, 15.718], [-0.059, 3.13, 15.727], [-5.544, 3.139, 15.677], [-3.275, 2.668, 15.752], [-8.784, 2.628, 15.75], [-4.981, 5.444, 15.747], [-10.429, 5.451, 15.75], [-1.086, 1.678, 14.232], [-6.593, 1.675, 14.224], [-1.651, 4.516, 14.243], [-7.157, 4.51, 14.232], [-5.504, -0.011, 13.758], [-11.001, -0.01, 13.766], [-2.732, 2.828, 13.765], [-8.244, 2.827, 13.759], [-4.431, 3.941, 13.384], [-9.929, 3.944, 13.378], [-3.814, 1.11, 13.396], [-9.311, 1.107, 13.387], [-2.827, 5.364, 11.799], [-8.324, 5.364, 11.799], [-5.42, 2.528, 11.799], [-10.917, 2.528, 11.799], [-2.176, 3.053, 11.799], [-7.674, 3.053, 11.799], [-0.573, 0.218, 11.799], [-6.07, 0.218, 11.799], [-3.844, 1.143, 10.271], [-9.342, 1.143, 10.271], [-4.403, 3.978, 10.271], [-9.901, 3.978, 10.271], [-2.749, 2.826, 9.84], [-8.247, 2.826, 9.84], [-5.498, 5.661, 9.84], [-0.001, 5.661, 9.84], [-1.65, 4.507, 9.361], [-7.147, 4.507, 9.361], [-1.101, 1.672, 9.36], [-6.598, 1.672, 9.36], [-2.634, 0.289, 7.794], [-8.132, 0.289, 7.794], [-0.117, 3.124, 7.794], [-5.614, 3.124, 7.794], [-3.335, 2.62, 7.878], [-8.832, 2.62, 7.878], [-4.914, 5.455, 7.878], [-10.412, 5.455, 7.878], [-1.174, 1.606, 6.255], [-6.672, 1.606, 6.255], [-1.578, 4.441, 6.255], [-7.075, 4.441, 6.255], [-5.401, 0.029, 5.933], [-10.898, 0.029, 5.933], [-2.848, 2.864, 5.933], [-8.346, 2.864, 5.933], [-4.482, 3.944, 5.5], [-9.98, 3.944, 5.5], [-3.767, 1.109, 5.5], [-9.265, 1.109, 5.5], [-11.095, 5.556, 21.778], [-10.895, 8.375, 22.518], [-13.742, 7.851, 21.802], [-16.5, 6.353, 21.843], [-19.345, 5.888, 22.518], [-13.775, 4.932, 22.496], [-16.443, 9.275, 22.479], [-19.139, 8.696, 21.806], [-9.617, 4.284, 24.477], [-9.617, 7.121, 24.575], [-12.395, 6.498, 24.457], [-15.174, 5.701, 24.573], [-17.85, 4.895, 24.567], [-12.378, 9.326, 24.573], [-15.056, 8.51, 24.57], [-17.832, 7.726, 24.461], [-10.99, 5.343, 26.85], [-10.99, 8.178, 26.85], [-13.738, 7.469, 26.85], [-16.487, 6.76, 26.85], [-19.236, 6.051, 26.85], [-13.738, 4.634, 26.85], [-16.487, 9.595, 26.85], [-19.236, 8.886, 26.85], [-9.615, 4.279, 29.18], [-9.615, 7.114, 29.18], [-12.364, 6.406, 29.18], [-15.113, 5.697, 29.18], [-17.862, 4.988, 29.18], [-12.364, 9.241, 29.18], [-15.113, 8.532, 29.18], [-17.862, 7.823, 29.18]]}, "notes_on_the_results": {"known_limit": "The size of a negative barrier is unsure. Such a value says only that this method finds no barrier, with r²SCAN+rVV10's Fermi level above even HSE06's bulk conduction edge. Electrons can then enter the ceramic and bend its bands over 1 to 3 nm, so the value depends on the depth at which it's read, which here is the middle of a thin slab. On TiO₂ and titanates, and less so on NaTaO₃ and WO₃, a negative value may come more from the line-up than from bending, as it depends on which atoms place the edge. Which atoms place the edge correctly wasn't established.", "warnings": ["By PET-MAD's energies of known phases, these two would react, by 0.59 eV an atom. This is their contact before any new phase has grown."]}, "run_times": ["search of a film's placings with PET-MAD (112 atoms): 80 s on 16 vCPUs (AMD EPYC).", "r²SCAN+rVV10 relaxation of a slab, 5 runs (32 to 112 atoms): 104 to 831 s each on 16 vCPUs (AMD EPYC, Intel Xeon).", "r²SCAN+rVV10 levels of a slab (112 atoms): 418 s on 16 vCPUs (Intel Xeon)."]}